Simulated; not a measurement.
{"formula": "NaAc2InTe4", "space_group": "P2/m", "property": "spin–orbit splittings at the band edges", "method": {"name": "r²SCAN with spin–orbit coupling", "program": "dft", "known_error": "In our tests on 11 semiconductors with no atom heavier than tellurium, r²SCAN's split-off energies were typically 5% under the measured ones (in Carrier and Wei, arXiv:cond-mat/0403409), while its gaps are usually too narrow, and its spin splittings have had only one test against measurement (Sakano et al., arXiv:1205.3005)."}, "notes": ["The bands, and so the gap, were made self-consistent with spin–orbit coupling, with no atom moved.", "The crystal has an inversion, which with time reversal keeps every level twofold, so no band's spins are split.", "Coordinates of k are in the reciprocal axes of the conventional cell.", "The remaining notes are on the crystal's structure and ground state.", "Without spin–orbit coupling, a narrow gap in r²SCAN+rVV10 of a compound of Sb, Te, Hg or Tl can be too wide as well as too narrow."], "values": {"r²SCAN_gap_without_the_coupling_eV": 0.87, "r²SCAN_gap_with_the_coupling_eV": 0.85, "valence_top_at": "zone-boundary point k = (0, 0, 0.5)", "conduction_bottom_at": "zone-boundary point k = (0.5, 0.5, −0.5)", "valence_spin_splitting_meV": 0, "valence_spin_splitting_coefficient_α_eV_Å": 0, "conduction_spin_splitting_meV": 0, "conduction_spin_splitting_coefficient_α_eV_Å": 0}, "structure": {"cell": {"a": 8.247, "b": 4.756, "c": 8.214, "beta": 109.59}, "sites": [["Na", "1a", 0, 0, 0], ["In", "1e", 0.5, 0.5, 0], ["Ac", "1f", 0, 0.5, 0.5], ["Ac", "1g", 0.5, 0, 0.5], ["Te", "2m", 0.2463, 0, 0.7425], ["Te", "2n", 0.2498, 0.5, 0.2548]], "relaxed_in": "r²SCAN+rVV10", "starting_structure": "a calculated one from the Alexandria database"}, "ground_state": {"method": "r²SCAN+rVV10", "program": "dft", "energy_above_hull_meV_per_atom": 67, "magnetic_order": "none"}, "notes_on_the_results": {"notes": ["Without the coupling, neither edge is a threefold level that lies clear of the other bands, so no split-off energy is given."]}, "run_times": {"this_property": ["r²SCAN single point, 2 runs (8 atoms): 12 s (32 k-points) and 53 s (120 k-points) on 4 vCPUs.", "r²SCAN single point with band energies (8 atoms, 80 k-points, bands at 138 k-points): 26 s on 16 vCPUs (Intel Xeon).", "r²SCAN single point with band energies (8 atoms, 80 k-points, bands at 26 k-points): 27 s on 4 vCPUs (AMD EPYC).", "r²SCAN+SOC single point with band energies (8 atoms, 54 k-points, with a search for the band edges over many further k-points): 8.9 min on 16 vCPUs (Intel Xeon).", "Together these used 2.6 vCPU-hours."]}}